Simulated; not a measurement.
{"formula": "NiP2S6", "space_group": "C2", "property": "lattice thermal conductivity", "of": {"temperature_K": 600}, "method": {"name": "the phonons' Boltzmann equation with three-phonon, four-phonon and isotope scattering, and wave-like tunnelling between branches, on forces from r²SCAN+rVV10", "program": "The DFT code, phono3py 4.13 and FourPhonon 1.3, with our own scripts for the force constants", "known_error": "In our test of r²SCAN+rVV10 near 300 K on 14 crystals of layers or chains, and none of molecules, it was typically a factor of 1.4 from the measured value, and mostly too high."}, "notes": ["The crystal is taken as perfectly ordered, and any mixing of its elements on one kind of site, as in a solid solution, would usually lower the conductivity, and greatly if their masses differ widely.", "The conductivity is a mean over directions, for the perfect lattice as it is at 0 K, whether or not that survives to this temperature.", "The force constants were fitted to the forces in 158 randomly displaced supercells, with Born charges found by perturbation theory with r²SCAN.", "Across weak bonds the value is the least sure: in three layered crystals, other random supercells moved it by 11 to 24%, and the ratio of the best direction to the worst by up to 37%.", "The strongest bonds set the cubic forces' share, which says little of a loosely held atom.", "The carriers' medians are weighted by the heat that each mode carries, and that of the free path needn't be the product of the other two. These medians follow whichever modes still carry the heat, so more scattering can raise them.", "The carriers' speed along a direction is only its part that way, and the figures that name no direction are of the mean.", "Branches are counted from the lowest at each wavevector.", "The phonons' mesh has 990 wavevectors, and a listed mode's share of the heat is that of all its equivalent wavevectors together. The modes nearest Γ also stand for the longer waves that the mesh misses, so their shares, and those of the lowest frequencies, depend on the mesh.", "Tunnelling between branches is in the conductivity, and is left out of the shares of the heat and of the medians.", "An element's sites are numbered in the order in which the structure lists them.", "Wavevectors q are in the reciprocal axes of the conventional cell."], "caution": "The crystal's structure or ground state is in some doubt; see the notes after the results.", "structure": {"cell": {"a": 5.728, "b": 9.926, "c": 6.596, "beta": 106.27}, "sites": [["Ni", "2a", 0, 0, 0], ["P", "4c", 0.0551, 0.3331, 0.1691], ["S", "4c", 0.2288, 0.1539, 0.2425], ["S", "4c", 0.2325, 0.8471, 0.24], ["S", "4c", 0.23, 0.9988, 0.7608]], "relaxed_in": "r²SCAN+rVV10", "starting_structure": "a calculated one from the Alexandria database"}, "values": {"conductivity_W_per_m_K": 4.1, "conductivity_by_axis_W_per_m_K": {"a": 5.7, "b": 5.3, "c": 1.6}, "principal_conductivities_W_per_m_K": [1.2, 5.3, 5.7], "isotopically_pure_conductivity_W_per_m_K": 4.1, "conductivity_in_100_nm_grains_W_per_m_K": 2.9, "conductivity_by_axis_within_one_100_nm_grain_W_per_m_K": {"a": 4.0, "b": 3.8, "c": 1.0}, "frequency_below_which_heat_is_carried_in_100_nm_grains_cm-1": {"50%": 62, "90%": 125}, "percent_of_heat_by_the_lowest_three_branches_in_100_nm_grains": 87, "lattice_thermal_diffusivity_mm2_per_s": 2.1, "isochoric_heat_capacity_MJ_per_m3_K": 1.97, "heat_carriers": {"median_free_path_nm": 32, "median_speed_km_per_s": 3.2, "median_lifetime_ps": 9.0, "percent_of_heat_capacity_that_carries_half_the_heat": 1.0}, "heat_carriers_along_the_best_direction": {"median_speed_km_per_s": 3.0, "median_lifetime_ps": 8.3, "percent_of_heat_capacity_that_carries_half_the_heat": 0.63}, "heat_carriers_along_the_worst_direction": {"median_speed_km_per_s": 1.8, "median_lifetime_ps": 19, "percent_of_heat_capacity_that_carries_half_the_heat": 0.13}, "frequency_below_which_heat_is_carried_cm-1": {"50%": 52, "90%": 110}, "percent_of_heat_by_frequency_cm-1": {"0 to 40": 31, "40 to 60": 26, "60 to 80": 17, "80 to 100": 11, "100 to 120": 6, "120 to 140": 3, "140 to 160": 1, "over 160": 4}, "percent_of_heat_by_branch": {"1": 20, "2": 28, "3": 43, "4": 2, "5": 2, "6": 1, "7 to 27": 5}, "modes_that_carry_the_most_heat": [{"branch": 3, "at": "q = (0, 1/5, 1/9)", "equivalent_wavevectors": 4, "frequency_cm-1": 41, "speed_km_per_s": 5.6, "lifetime_ps": 20, "percent_of_heat": 2.5}, {"branch": 3, "at": "q = (1/11, 0, 0)", "equivalent_wavevectors": 2, "frequency_cm-1": 32, "speed_km_per_s": 5.9, "lifetime_ps": 38, "percent_of_heat": 2.5}, {"branch": 3, "at": "q = (1/11, 0, −1/9)", "equivalent_wavevectors": 2, "frequency_cm-1": 33, "speed_km_per_s": 5.7, "lifetime_ps": 33, "percent_of_heat": 2.2}, {"branch": 3, "at": "q = (0, 1/5, 0)", "equivalent_wavevectors": 2, "frequency_cm-1": 40, "speed_km_per_s": 5.8, "lifetime_ps": 22, "percent_of_heat": 1.9}, {"branch": 3, "at": "q = (1/11, 1/5, 0)", "equivalent_wavevectors": 4, "frequency_cm-1": 50, "speed_km_per_s": 5.5, "lifetime_ps": 15, "percent_of_heat": 1.8}, {"branch": 3, "at": "q = (1/11, 1/5, −1/9)", "equivalent_wavevectors": 4, "frequency_cm-1": 51, "speed_km_per_s": 5.5, "lifetime_ps": 14, "percent_of_heat": 1.6}, {"branch": 2, "at": "q = (0, 1/5, 1/9)", "equivalent_wavevectors": 4, "frequency_cm-1": 26, "speed_km_per_s": 3.2, "lifetime_ps": 29, "percent_of_heat": 1.2}, {"branch": 3, "at": "q = (1/11, 1/5, 1/9)", "equivalent_wavevectors": 4, "frequency_cm-1": 51, "speed_km_per_s": 5.4, "lifetime_ps": 13, "percent_of_heat": 1.2}], "heat_capacity_weighted_anharmonic_linewidth_percent_of_frequency": 2.2, "cubic_forces_at_classical_thermal_displacements_percent_of_harmonic": 23, "four_phonon_percent_of_heat_carrying_phonons_scattering": 10, "tunnelling_percent_of_conductivity": 4}, "ground_state": {"method": "r²SCAN+rVV10", "program": "dft", "energy_above_hull_meV_per_atom": 104, "magnetic_order": "none"}, "notes_on_the_results": {"notes": ["The direction of the lowest principal value lies along the normal to a and b.", "The conductivity would be 11% higher without four-phonon scattering, and 3% lower in the relaxation-time approximation.", "Our own correction for the longest sound waves, which phono3py's mesh samples poorly, gives 10% of the conductivity.", "The grains' walls are taken to scatter every phonon. The conductivity in grains includes 0.14 W/(m K) of tunnelling, which was calculated again with the walls' scattering added to the modes' widths. The values by axis within one grain include tunnelling.", "Tunnelling isn't calculated again for the mean values without four-phonon scattering and with one isotope of each element, but is held at 0.14 W/(m K).", "By the fitted force constants, the lowest optical mode at Γ is 105 cm⁻¹, with 93% of its kinetic energy on S (46% on S3 and 38% on S2); and the lowest mode of the waves that double the cell, at q = (0, 0, 1/2), is 19 cm⁻¹, moving the atoms mostly along b, with 62% of its kinetic energy on S (21% on S3 and 21% on S2), 20% on P and 19% on Ni. Under 40 cm⁻¹ the fit can be off by tens of cm⁻¹, and can hide a weak instability. A mode can be low because its atoms are heavy, so these shares needn't show which atom is held most loosely.", "A separate calculation of its harmonic spectrum, by frozen waves, found no imaginary mode at its own wavevectors.", "The remaining notes are on the crystal's structure and ground state.", "In r²SCAN+rVV10, a gap as narrow as this crystal's is often half the real one, or less."]}, "run_times": {"this_property": ["Drawing of randomly displaced supercells: 2 s on 4 vCPUs (Intel Xeon).", "r²SCAN+rVV10 single point, 162 runs: from 5 s (27 atoms, 30 k-points) to 67 s (45 atoms, 40 k-points) on 16 vCPUs, summing to 49 min.", "r²SCAN DFPT permittivity and Born charges with their ground state (9 atoms, 245 k-points, further k-points of its own for the field's response): 33 s on 16 vCPUs (Intel Xeon).", "phono3py and FourPhonon, phonon Boltzmann transport with three-phonon scattering and randomly sampled four-phonon processes, after a fit of force constants to given forces (9 atoms, 990 three-phonon q-points): 7.5 min on 16 vCPUs (Intel Xeon).", "Together these used 15 vCPU-hours."]}}